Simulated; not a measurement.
{"material": "Mg₅Ga₂ on 6H-SiC(000-1)", "family": "contacts to silicon carbide", "design": {"semiconductor": "6H-SiC", "face": "(000-1)", "contact": "Mg5Ga2"}, "name": "Mg₅Ga₂ on 6H-SiC(000-1)", "semiconductor": "6H-SiC", "semiconductor_face": "(000-1)", "contact": "Mg5Ga2", "contact_structure": "relaxed from COD 1522852", "contact_space_group": "Ibam", "spin": "none, so any magnetic order is left out", "terminating_element": null, "segregated_element": null, "method": "Periodic cells of alternating semiconductor and contact, each with two interfaces and its own orientation of the contact, which takes the strain. The learned potential PET-MAD chose each cell's endings and arrangement. Our DFT code then relaxed all but the semiconductor's middle in r²SCAN (PAW, 480 eV). A barrier joins r²SCAN's Fermi level to the bulk's HSE06 band edges through the electrostatic potential in that middle, with spin–orbit coupling in the valence edge. It is the named face's, and the interface energy is the mean of that face's and the opposite one's. The interface energy is against the bulk semiconductor and the strained contact, whose strain energy is the learned potential's, at the chemical potentials given, which are in the middle of any range that is left free, and against the pure element for any added atoms. That with no reservoir has each cell at the potentials that favour it least, of those that the two crystals allow. A relaxation has settled once its forces are under 0.12 eV/Å and the next step promises under 0.03 eV, or once they are under 0.35 eV/Å and two steps have gained under 0.03 eV.", "check_against_measurements": {"summary": "This method failed its comparison with measurements on such contacts. Against 8 published barriers of cleanly laid or reacted contacts on bare 6H-SiC, it was 0.39 eV off (root mean square), and 0.18 eV too high on average. Seven more, on oxygen-covered 3C-SiC, were 0.71 eV too low. Over all 15, the difference between two contacts was 0.51 eV off, which is worse than the 0.41 eV of predicting none, and had the right sign in only 12 of 23 pairs that differ by 0.2 eV or more. Most compounds, and interface energies, are unchecked. The calculated gaps are 0.11 to 0.14 eV under the measured ones in Hara's thesis (Kyoto University). So these values are this method's, and aren't known to be a real contact's.", "properties": {}}, "notes": ["with one cell, the barrier is that of the arrangement found, and another search could give a different one", "on this polar face the barrier is rough, as the potential's slope in the semiconductor's middle is followed in a straight line to the face", "every interface is clean and at 0 K; the search lets the outer 3 to 4 Å of each crystal mix, which for a reactive metal can take up most or all of the contact, as that may be only 11 Å thick", "the search is short and can miss the lowest arrangement, and the barriers have no image lowering or band bending", "the k-mesh is shifted to leave out the zone's centre, so states at a band's very edge aren't sampled; a negative barrier means that the Fermi level lies in the band, and its size is rough", "VASP supplied the band edges' small steps from the k-mesh to the true extrema, and the spin–orbit shift", "the search could add or remove outer atoms, so the element that meets the contact needn't be the one that usually ends this face"], "electron_barrier_eV": 0.86, "hole_barrier_eV": 2.04, "hse06_band_gap_eV": 2.91, "interface_energy_J_per_m2": 1.26, "interface_energy_with_no_reservoir_J_per_m2": 1.35, "values_are": "means over the cells", "cells_without_a_result": 0, "barrier_standard_error_eV": 0.27, "barrier_standard_error_is": "from the 0.27 eV by which such a contact's cells usually scatter", "chemical_potentials_against_the_elements_eV": {"Si": -0.36, "C": -0.36, "Mg": -0.1, "Ga": -0.25}, "cells": [{"contact_face": "(121)", "contact_strains_percent": [4.9, -6.0], "area_angstrom2": 73.8, "formula": "C81Ga12Mg38Si81", "electron_barrier_eV": 0.86, "hole_barrier_eV": 2.04, "interface_energy_J_per_m2": 1.26, "rough_electron_barrier_at_the_opposite_face_eV": 0.86, "k_mesh": [4, 4, 1], "largest_force_eV_per_angstrom": 0.098, "relaxation_settled": true, "thickest_mixed_layer_angstrom": 0.0, "contact_atoms": 50, "contact_atoms_over_3.6_angstrom_from_the_semiconductors": 33, "structure_from_the_learned_potential": {"lattice_angstrom": [[6.153, 5.329, 0.0], [-4.615, 7.993, 0.0], [-1.866, 3.037, 36.225]], "species": ["Ga", "Ga", "Ga", "Ga", "Mg", "Mg", "Mg", "Mg", "Mg", "Mg", "Mg", "Mg", "Mg", "Si", "Si", "Si", "Si", "Si", "Si", "Si", "Si", "Si", "C", "C", "C", "C", "C", "C", "C", "C", "C", "Si", "Si", "Si", "Si", "Si", "Si", "Si", "Si", "Si", "C", "C", "C", "C", "C", "C", "C", "C", "C", "Si", "Si", "Si", "Si", "Si", "Si", "Si", "Si", "Si", "C", "C", "C", "C", "C", "C", "C", "C", "C", "Si", "Si", "Si", "Si", "Si", "Si", "Si", "Si", "Si", "C", "C", "C", "C", "C", "C", "C", "C", "C", "Si", "Si", "Si", "Si", "Si", "Si", "Si", "Si", "Si", "C", "C", "C", "C", "C", "C", "C", "C", "C", "Si", "Si", "Si", "Si", "Si", "Si", "Si", "Si", "Si", "C", "C", "C", "C", "C", "C", "C", "C", "C", "Si", "Si", "Si", "Si", "Si", "Si", "Si", "Si", "Si", "C", "C", "C", "C", "C", "C", "C", "C", "C", "Si", "Si", "Si", "Si", "Si", "Si", "Si", "Si", "Si", "C", "C", "C", "C", "C", "C", "C", "C", "C", "Si", "Si", "Si", "Si", "Si", "Si", "Si", "Si", "Si", "C", "C", "C", "C", "C", "C", "C", "C", "C", "Mg", "Mg", "Mg", "Mg", "Mg", "Mg", "Mg", "Mg", "Mg", "Ga", "Ga", "Ga", "Ga", "Mg", "Mg", "Mg", "Mg", "Mg", "Mg", "Mg", "Mg", "Mg", "Mg", "Ga", "Ga", "Ga", "Ga", "Mg", "Mg", "Mg", "Mg", "Mg", "Mg", "Mg", "Mg", "Mg", "Mg"], "cartesian_positions_angstrom": [[-2.598, 8.032, -14.914], [3.735, 4.896, -14.846], [-0.325, 4.614, -14.888], [1.662, 9.093, -14.854], [1.497, 11.642, -13.493], [1.592, 6.192, -13.191], [-1.543, 6.246, -12.821], [-0.036, 8.88, -12.741], [3.064, 8.926, -12.559], [4.596, 6.211, -12.569], [3.101, 3.579, -12.534], [-3.104, 8.896, -12.498], [0.013, 3.547, -12.506], [-0.002, 7.103, -10.456], [3.06, 7.105, -10.425], [-3.079, 7.078, -10.435], [1.526, 9.778, -10.425], [4.641, 4.435, -10.399], [1.549, 4.465, -10.419], [-1.549, 4.459, -10.404], [-1.524, 9.77, -10.393], [-0.01, 1.777, -10.374], [-3.076, 8.878, -9.774], [0.002, 3.563, -9.771], [1.532, 6.228, -9.774], [3.083, 3.557, -9.759], [-0.001, 8.874, -9.763], [3.073, 8.884, -9.763], [4.608, 6.221, -9.756], [1.546, 11.542, -9.765], [-1.533, 6.224, -9.764], [1.536, 6.222, -7.873], [1.542, 11.544, -7.87], [3.076, 8.884, -7.867], [0.002, 8.879, -7.867], [3.078, 3.554, -7.862], [-1.536, 6.221, -7.868], [0.0, 3.557, -7.864], [-3.075, 8.879, -7.866], [4.612, 6.219, -7.858], [1.538, 2.664, -7.258], [4.616, 7.996, -7.255], [6.153, 5.329, -7.258], [0.002, 10.657, -7.257], [3.073, 5.331, -7.256], [0.001, 5.332, -7.255], [-3.074, 5.33, -7.255], [-1.538, 7.994, -7.254], [1.54, 7.995, -7.254], [3.078, 10.659, -5.351], [-1.537, 7.994, -5.35], [0.002, 10.658, -5.351], [4.616, 7.995, -5.35], [0.002, 5.331, -5.35], [1.54, 7.995, -5.35], [0.001, 0.0, -5.351], [1.539, 2.665, -5.351], [3.076, 5.33, -5.351], [1.539, 11.547, -4.725], [-3.076, 8.882, -4.724], [3.078, 3.553, -4.725], [3.078, 8.882, -4.724], [-1.537, 6.218, -4.724], [0.001, 8.882, -4.724], [4.615, 6.217, -4.725], [0.001, 3.554, -4.724], [1.539, 6.218, -4.723], [1.538, 11.546, -2.831], [-3.077, 8.882, -2.831], [3.077, 3.553, -2.831], [3.077, 8.882, -2.831], [-1.538, 6.217, -2.831], [0.0, 8.882, -2.831], [4.615, 6.217, -2.831], [0.0, 3.553, -2.831], [1.538, 6.217, -2.831], [4.615, 4.441, -2.204], [0.0, 1.776, -2.204], [1.538, 4.441, -2.204], [1.538, 9.77, -2.204], [-3.077, 7.105, -2.204], [-1.538, 9.77, -2.204], [3.077, 7.105, -2.204], [-1.538, 4.441, -2.204], [0.0, 7.105, -2.204], [4.615, 4.441, -0.317], [0.0, 1.776, -0.317], [1.538, 4.441, -0.317], [1.538, 9.77, -0.317], [-3.077, 7.105, -0.317], [-1.538, 9.77, -0.317], [3.077, 7.105, -0.317], [-1.538, 4.441, -0.317], [0.0, 7.105, -0.317], [3.077, 10.658, 0.307], [-1.538, 7.993, 0.307], [0.0, 10.658, 0.307], [4.615, 7.993, 0.307], [0.0, 5.329, 0.307], [1.538, 7.993, 0.307], [0.0, 0.0, 0.307], [1.538, 2.664, 0.307], [3.077, 5.329, 0.307], [3.077, 10.658, 2.2], [-1.538, 7.993, 2.2], [0.0, 10.658, 2.2], [4.615, 7.993, 2.2], [0.0, 5.329, 2.2], [1.538, 7.993, 2.2], [0.0, 0.0, 2.2], [1.538, 2.664, 2.2], [3.077, 5.329, 2.2], [4.615, 4.441, 2.831], [0.0, 1.776, 2.831], [1.538, 4.441, 2.831], [1.538, 9.77, 2.831], [-3.077, 7.105, 2.831], [-1.538, 9.77, 2.831], [3.077, 7.105, 2.831], [-1.538, 4.441, 2.831], [0.0, 7.105, 2.831], [4.613, 4.439, 4.717], [0.001, 1.775, 4.717], [1.538, 4.437, 4.718], [1.538, 9.767, 4.717], [-3.077, 7.104, 4.717], [-1.539, 9.769, 4.719], [3.077, 7.103, 4.715], [-1.537, 4.439, 4.717], [0.001, 7.105, 4.716], [1.537, 11.543, 5.348], [-3.078, 8.879, 5.35], [3.076, 3.551, 5.352], [3.078, 8.879, 5.348], [-1.537, 6.216, 5.347], [-0.001, 8.88, 5.35], [4.615, 6.216, 5.348], [-0.001, 3.55, 5.353], [1.539, 6.214, 5.345], [-1.538, 6.22, 7.224], [1.528, 11.542, 7.226], [1.543, 6.215, 7.222], [3.081, 8.873, 7.226], [4.611, 6.215, 7.227], [-3.078, 8.881, 7.232], [0.001, 8.88, 7.231], [0.004, 3.542, 7.235], [3.075, 3.551, 7.238], [-3.078, 5.326, 7.851], [0.0, 5.326, 7.854], [6.146, 5.323, 7.86], [1.544, 7.987, 7.856], [-1.539, 7.991, 7.862], [3.077, 5.334, 7.868], [-0.002, 10.654, 7.867], [1.539, 2.659, 7.872], [4.616, 7.987, 7.876], [3.068, 10.65, 9.715], [0.014, 5.323, 9.724], [-0.012, 0.006, 9.739], [1.556, 7.98, 9.735], [-1.533, 8.033, 9.75], [3.084, 5.339, 9.758], [-0.038, 10.646, 9.762], [4.617, 7.97, 9.766], [1.565, 2.641, 9.77], [-3.088, 8.87, 10.42], [-1.535, 6.22, 10.421], [3.077, 3.568, 10.416], [0.015, 8.871, 10.407], [3.08, 8.88, 10.429], [1.527, 11.536, 10.433], [0.009, 3.546, 10.43], [1.54, 6.214, 10.439], [4.618, 6.212, 10.47], [-3.07, 7.105, 11.857], [-1.538, 4.461, 11.879], [1.512, 9.751, 11.91], [0.009, 7.13, 11.936], [1.551, 4.393, 11.926], [4.617, 4.426, 12.039], [0.011, 1.748, 12.116], [3.032, 7.137, 12.359], [-1.495, 9.659, 12.916], [2.978, 4.223, 14.159], [0.918, 8.407, 14.148], [-1.198, 3.388, 14.186], [-3.604, 7.973, 14.211], [2.949, 10.576, 14.605], [0.622, 5.591, 14.671], [4.64, 6.177, 14.966], [1.19, 2.459, 15.36], [0.064, 10.58, 15.704], [-1.209, 7.744, 15.819], [2.243, 7.819, 16.502], [-1.375, 4.202, 16.759], [2.684, 4.72, 16.833], [-4.088, 7.762, 16.89], [2.29, 10.354, 17.706], [-1.857, 9.698, 17.726], [4.597, 6.653, 17.79], [0.443, 6.002, 17.792], [0.668, 3.272, 18.622], [0.072, 11.628, 18.695], [-2.044, 6.81, 18.757], [0.484, 8.536, 19.054], [3.937, 8.624, 19.663], [2.693, 5.763, 19.816], [0.016, 0.592, 20.158], [-1.928, 10.215, 20.546], [2.148, 10.762, 20.885], [-0.184, 5.797, 20.952]]}, "structure_relaxed_in_r2scan": {"lattice_angstrom": [[6.153, 5.329, 0.0], [-4.615, 7.993, 0.0], [-1.855, 3.019, 36.281]], "species": ["Ga", "Ga", "Ga", "Ga", "Mg", "Mg", "Mg", "Mg", "Mg", "Mg", "Mg", "Mg", "Mg", "Si", "Si", "Si", "Si", "Si", "Si", "Si", "Si", "Si", "C", "C", "C", "C", "C", "C", "C", "C", "C", "Si", "Si", "Si", "Si", "Si", "Si", "Si", "Si", "Si", "C", "C", "C", "C", "C", "C", "C", "C", "C", "Si", "Si", "Si", "Si", "Si", "Si", "Si", "Si", "Si", "C", "C", "C", "C", "C", "C", "C", "C", "C", "Si", "Si", "Si", "Si", "Si", "Si", "Si", "Si", "Si", "C", "C", "C", "C", "C", "C", "C", "C", "C", "Si", "Si", "Si", "Si", "Si", "Si", "Si", "Si", "Si", "C", "C", "C", "C", "C", "C", "C", "C", "C", "Si", "Si", "Si", "Si", "Si", "Si", "Si", "Si", "Si", "C", "C", "C", "C", "C", "C", "C", "C", "C", "Si", "Si", "Si", "Si", "Si", "Si", "Si", "Si", "Si", "C", "C", "C", "C", "C", "C", "C", "C", "C", "Si", "Si", "Si", "Si", "Si", "Si", "Si", "Si", "Si", "C", "C", "C", "C", "C", "C", "C", "C", "C", "Si", "Si", "Si", "Si", "Si", "Si", "Si", "Si", "Si", "C", "C", "C", "C", "C", "C", "C", "C", "C", "Mg", "Mg", "Mg", "Mg", "Mg", "Mg", "Mg", "Mg", "Mg", "Ga", "Ga", "Ga", "Ga", "Mg", "Mg", "Mg", "Mg", "Mg", "Mg", "Mg", "Mg", "Mg", "Mg", "Ga", "Ga", "Ga", "Ga", "Mg", "Mg", "Mg", "Mg", "Mg", "Mg", "Mg", "Mg", "Mg", "Mg"], "cartesian_positions_angstrom": [[-2.602, 8.014, -14.934], [3.755, 4.882, -14.893], [-0.375, 4.581, -14.918], [1.645, 9.012, -14.892], [1.479, 11.632, -13.786], [1.655, 6.214, -13.578], [-1.53, 6.272, -12.893], [0.014, 8.867, -12.757], [3.056, 8.948, -12.604], [4.582, 6.185, -12.612], [3.116, 3.594, -12.581], [-3.079, 8.851, -12.515], [0.023, 3.582, -12.535], [-0.013, 7.102, -10.447], [3.071, 7.108, -10.413], [-3.074, 7.076, -10.432], [1.523, 9.772, -10.431], [4.628, 4.441, -10.41], [1.557, 4.453, -10.406], [-1.559, 4.462, -10.39], [-1.522, 9.777, -10.362], [-0.011, 1.771, -10.345], [-3.074, 8.878, -9.762], [-0.0, 3.561, -9.767], [1.532, 6.226, -9.786], [3.082, 3.555, -9.74], [-0.003, 8.873, -9.753], [3.07, 8.883, -9.752], [4.61, 6.221, -9.74], [1.54, 11.543, -9.774], [-1.536, 6.222, -9.747], [1.535, 6.221, -7.882], [1.54, 11.544, -7.882], [3.074, 8.884, -7.867], [-0.0, 8.879, -7.865], [3.08, 3.554, -7.856], [-1.539, 6.22, -7.865], [-0.001, 3.557, -7.863], [-3.076, 8.88, -7.861], [4.613, 6.22, -7.855], [1.537, 2.666, -7.245], [4.615, 7.998, -7.242], [6.154, 5.327, -7.249], [0.004, 10.658, -7.246], [3.073, 5.333, -7.247], [0.002, 5.332, -7.249], [-3.078, 5.33, -7.246], [-1.539, 7.995, -7.241], [1.538, 7.992, -7.247], [3.076, 10.659, -5.351], [-1.539, 7.994, -5.347], [0.002, 10.658, -5.35], [4.616, 7.996, -5.347], [0.002, 5.331, -5.35], [1.538, 7.993, -5.35], [0.0, -0.001, -5.351], [1.538, 2.665, -5.348], [3.075, 5.331, -5.35], [1.538, 11.547, -4.719], [-3.078, 8.882, -4.72], [3.077, 3.553, -4.721], [3.076, 8.882, -4.72], [-1.538, 6.217, -4.721], [0.0, 8.882, -4.72], [4.615, 6.217, -4.721], [0.001, 3.555, -4.72], [1.539, 6.218, -4.72], [1.538, 11.546, -2.831], [-3.077, 8.882, -2.831], [3.077, 3.553, -2.831], [3.077, 8.882, -2.831], [-1.538, 6.217, -2.831], [0.0, 8.882, -2.831], [4.615, 6.217, -2.831], [0.0, 3.553, -2.831], [1.538, 6.217, -2.831], [4.615, 4.441, -2.204], [0.0, 1.776, -2.204], [1.538, 4.441, -2.204], [1.538, 9.77, -2.204], [-3.077, 7.105, -2.204], [-1.538, 9.77, -2.204], [3.077, 7.105, -2.204], [-1.538, 4.441, -2.204], [0.0, 7.105, -2.204], [4.615, 4.441, -0.317], [0.0, 1.776, -0.317], [1.538, 4.441, -0.317], [1.538, 9.77, -0.317], [-3.077, 7.105, -0.317], [-1.538, 9.77, -0.317], [3.077, 7.105, -0.317], [-1.538, 4.441, -0.317], [0.0, 7.105, -0.317], [3.077, 10.658, 0.307], [-1.538, 7.993, 0.307], [0.0, 10.658, 0.307], [4.615, 7.993, 0.307], [0.0, 5.329, 0.307], [1.538, 7.993, 0.307], [0.0, 0.0, 0.307], [1.538, 2.664, 0.307], [3.077, 5.329, 0.307], [3.077, 10.658, 2.2], [-1.538, 7.993, 2.2], [0.0, 10.658, 2.2], [4.615, 7.993, 2.2], [0.0, 5.329, 2.2], [1.538, 7.993, 2.2], [0.0, 0.0, 2.2], [1.538, 2.664, 2.2], [3.077, 5.329, 2.2], [4.615, 4.441, 2.831], [0.0, 1.776, 2.831], [1.538, 4.441, 2.831], [1.538, 9.77, 2.831], [-3.077, 7.105, 2.831], [-1.538, 9.77, 2.831], [3.077, 7.105, 2.831], [-1.538, 4.441, 2.831], [0.0, 7.105, 2.831], [4.613, 4.441, 4.718], [0.0, 1.776, 4.718], [1.537, 4.438, 4.718], [1.538, 9.769, 4.718], [-3.078, 7.105, 4.718], [-1.538, 9.771, 4.72], [3.076, 7.105, 4.716], [-1.537, 4.441, 4.718], [-0.0, 7.106, 4.717], [1.537, 11.545, 5.344], [-3.077, 8.881, 5.347], [3.076, 3.554, 5.35], [3.08, 8.882, 5.346], [-1.538, 6.218, 5.346], [0.001, 8.881, 5.348], [4.614, 6.219, 5.344], [-0.001, 3.552, 5.352], [1.537, 6.216, 5.341], [-1.538, 6.223, 7.231], [1.527, 11.543, 7.228], [1.543, 6.218, 7.224], [3.082, 8.877, 7.231], [4.61, 6.219, 7.228], [-3.079, 8.882, 7.235], [0.002, 8.882, 7.236], [0.004, 3.547, 7.241], [3.075, 3.555, 7.241], [-3.078, 5.332, 7.853], [-0.0, 5.332, 7.856], [6.142, 5.323, 7.849], [1.548, 7.989, 7.849], [-1.539, 7.994, 7.861], [3.075, 5.341, 7.858], [-0.002, 10.657, 7.864], [1.539, 2.661, 7.866], [4.617, 7.99, 7.874], [3.063, 10.655, 9.728], [0.014, 5.328, 9.735], [-0.016, 0.006, 9.733], [1.554, 7.984, 9.735], [-1.536, 8.038, 9.755], [3.08, 5.343, 9.755], [-0.042, 10.646, 9.764], [4.615, 7.973, 9.774], [1.562, 2.643, 9.769], [-3.103, 8.868, 10.395], [-1.539, 6.225, 10.428], [3.074, 3.578, 10.393], [0.02, 8.87, 10.386], [3.077, 8.887, 10.426], [1.522, 11.537, 10.434], [0.012, 3.548, 10.426], [1.536, 6.218, 10.436], [4.618, 6.213, 10.458], [-3.073, 7.14, 11.867], [-1.545, 4.451, 11.879], [1.487, 9.745, 11.92], [0.014, 7.16, 11.941], [1.572, 4.375, 11.935], [4.596, 4.432, 12.029], [0.022, 1.738, 12.113], [3.021, 7.122, 12.438], [-1.468, 9.645, 13.225], [2.981, 4.269, 14.173], [0.955, 8.402, 14.176], [-1.175, 3.421, 14.181], [-3.632, 7.992, 14.211], [2.96, 10.62, 14.679], [0.62, 5.593, 14.725], [4.635, 6.194, 14.993], [1.156, 2.473, 15.44], [0.097, 10.599, 15.762], [-1.188, 7.72, 15.886], [2.241, 7.838, 16.538], [-1.35, 4.194, 16.776], [2.702, 4.728, 16.844], [-4.106, 7.723, 16.89], [2.31, 10.336, 17.754], [-1.853, 9.686, 17.732], [4.604, 6.659, 17.796], [0.442, 6.017, 17.808], [0.675, 3.3, 18.638], [0.06, 11.604, 18.706], [-2.057, 6.844, 18.761], [0.498, 8.513, 19.082], [3.943, 8.614, 19.647], [2.685, 5.73, 19.804], [0.012, 0.555, 20.142], [-1.97, 10.191, 20.504], [2.18, 10.762, 20.838], [-0.208, 5.745, 20.892]]}}], "notes_on_the_results": {"notes": ["the search could add or remove atoms at the chemical potentials given, as if from a reservoir, and the interface energy includes what that gained; had the two crystals been their only source, with pure elements left over, the same cells would give 1.35 J/m², or less if those elements reacted in turn"]}, "run_times": ["structure search with the learned potential PET-MAD (212 atoms): 1,222 s on 16 vCPUs (AMD EPYC).", "r²SCAN relaxation in our DFT code (212 atoms): 181 s on 16 vCPUs (AMD EPYC).", "r²SCAN single point in our DFT code (212 atoms): 1,276 s on 16 vCPUs (Intel Xeon)."]}